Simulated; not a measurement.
{"series": "Crystals of M2(C7H17N2O)2(Me)4 (C7H17N2O is CN(C)CC([O-])CN(C)C; Me is [CH3-])", "what_changes": "the metal M, or the crystal's form", "about": "These values are gathered from the members' own records, and the series may have further members that aren't given here. A pair of members is compared in the methods that have both. The methods disagree on it if two put it in opposite orders, each by more than any stated margin, and it's otherwise too close to tell if one is within that margin. Signs are counted likewise. A percentage is null where the mean size is within the margin. Agreement between methods doesn't show that they're right.", "quantities": [{"quantity": "the static energy of sublimation, in kJ/mol", "methods_and_checks": ["Plane-wave PAW DFT in VASP 6.6.1, at 520 eV, without spin–orbit coupling. rev-vdW-DF2 relaxed the crystal, with its cell and in its starting symmetry unless a mode at Γ proved clearly unstable, and the free molecule. r²SCAN-D4, r²SCAN+rVV10 and, in all but the dearest crystals, PBE0-D4 are single points on those structures. The compound is taken to stay this crystal and to evaporate whole: melting, other crystal forms, the loss of a ligand and decomposition weren't calculated, so a value doesn't show that it can be sublimed. In a check against measurements, rev-vdW-DF2 met our marks for enthalpies and temperatures, but missed our mark for changes between like compounds. They're mostly halides, carbonyls, cyclopentadienyls and β-diketonates, with no amide or alkoxide. Some vibrations, single points and gases' shapes were redone after its first scores. On 69 measured crystals the enthalpy's mean error was 13% in rev-vdW-DF2, 13% in r²SCAN-D4, 19% in r²SCAN+rVV10 and 11% in PBE0-D4, with biases of +8%, +3%, +17% and +3%. Part of that is the measurements', as two of one compound differ by 13% on average, in the 39 that have several. In rev-vdW-DF2 the change between 92 like pairs was off by 14 kJ/mol (81% of its mean size), with the right sign in 40 of the 53 changes of 10 kJ/mol or more. On 29, the kelvins at which a measured pressure is reached were off by 8%, 12%, 8% and 12%, in that order of methods, and the pressures by a mean 1.0, 1.6, 1.0 and 1.7 powers of ten. For the 16 metal-organics, hypothetical packings included, log10 of the calculated pressure over the measured one averaged +1.2, +1.9, +0.1 and +2.4, and 9 M(acac)3's entropies of sublimation were 12 to 20% too high, which r²SCAN+rVV10's high enthalpies offset. Hypothetical packings were off by 24% in 25 enthalpies and 15% in 6 temperatures, in rev-vdW-DF2. The worst temperature, ZrBr4's, was off by -44%."], "members": [{"member": "Al2(C7H17N2O)2(Me)4 in P-1, hypothetical, packed as its analogue in COD 4339029", "rev-vdW-DF2": 132.7, "r²SCAN-D4": 115.4, "r²SCAN+rVV10": 138.1, "PBE0-D4": 102.4}, {"member": "Ga2(C7H17N2O)2(Me)4 in P-1, hypothetical, packed as its analogue in COD 4339029", "rev-vdW-DF2": 138.9, "r²SCAN-D4": 129.1, "r²SCAN+rVV10": 149.3, "PBE0-D4": 117.4}, {"member": "In2(C7H17N2O)2(Me)4 in P-1, COD 4339029", "note": "Free In2(C7H17N2O)2(Me)4 has 2 modes under 15 cm⁻¹ in size. Unless it's only a group's turning, such a mode swings too far in the harmonic model, and each may overstate the pressure two to four times.", "rev-vdW-DF2": 140.6, "r²SCAN-D4": 128.1, "r²SCAN+rVV10": 150.0, "PBE0-D4": 117.1}], "agreement": {"margin": 2.0, "all methods": {"on_each_member's_sign": {"agree": 3, "disagree": 0}, "on_each_pair's_order": {"agree": 2, "disagree": 0, "too_close_to_tell": 1}}, "r²SCAN-D4 against rev-vdW-DF2": {"on_each_member's_sign": {"agree": 3, "disagree": 0}, "on_each_pair's_order": {"agree": 2, "disagree": 0, "too_close_to_tell": 1}, "mean_difference": -13.2, "mean_absolute_difference_as_percent_of_the_mean_size": 9.6, "mean_absolute_difference_in_changes_between_members_as_percent_of_their_mean_size": 94.9}, "r²SCAN+rVV10 against rev-vdW-DF2": {"on_each_member's_sign": {"agree": 3, "disagree": 0}, "on_each_pair's_order": {"agree": 2, "disagree": 0, "too_close_to_tell": 1}, "mean_difference": 8.4, "mean_absolute_difference_as_percent_of_the_mean_size": 6.1, "mean_absolute_difference_in_changes_between_members_as_percent_of_their_mean_size": 63.3}, "PBE0-D4 against rev-vdW-DF2": {"on_each_member's_sign": {"agree": 3, "disagree": 0}, "on_each_pair's_order": {"agree": 2, "disagree": 0, "too_close_to_tell": 1}, "mean_difference": -25.1, "mean_absolute_difference_as_percent_of_the_mean_size": 18.3, "mean_absolute_difference_in_changes_between_members_as_percent_of_their_mean_size": 111.4}}}, {"quantity": "the temperature at which the crystal's vapour pressure is 133 Pa, in K", "methods_and_checks": ["Plane-wave PAW DFT in VASP 6.6.1, at 520 eV, without spin–orbit coupling. rev-vdW-DF2 relaxed the crystal, with its cell and in its starting symmetry unless a mode at Γ proved clearly unstable, and the free molecule. r²SCAN-D4, r²SCAN+rVV10 and, in all but the dearest crystals, PBE0-D4 are single points on those structures. The compound is taken to stay this crystal and to evaporate whole: melting, other crystal forms, the loss of a ligand and decomposition weren't calculated, so a value doesn't show that it can be sublimed. Every method shares rev-vdW-DF2's harmonic vibrations. The crystal has no thermal expansion or disorder, which overstates the entropy of sublimation and the pressure. The gas is ideal, with one conformer and any mirror image. Above its melting point the real pressure is the liquid's, which is lower. In a check against measurements, rev-vdW-DF2 met our marks for enthalpies and temperatures, but missed our mark for changes between like compounds. They're mostly halides, carbonyls, cyclopentadienyls and β-diketonates, with no amide or alkoxide. Some vibrations, single points and gases' shapes were redone after its first scores. On 69 measured crystals the enthalpy's mean error was 13% in rev-vdW-DF2, 13% in r²SCAN-D4, 19% in r²SCAN+rVV10 and 11% in PBE0-D4, with biases of +8%, +3%, +17% and +3%. Part of that is the measurements', as two of one compound differ by 13% on average, in the 39 that have several. In rev-vdW-DF2 the change between 92 like pairs was off by 14 kJ/mol (81% of its mean size), with the right sign in 40 of the 53 changes of 10 kJ/mol or more. On 29, the kelvins at which a measured pressure is reached were off by 8%, 12%, 8% and 12%, in that order of methods, and the pressures by a mean 1.0, 1.6, 1.0 and 1.7 powers of ten. For the 16 metal-organics, hypothetical packings included, log10 of the calculated pressure over the measured one averaged +1.2, +1.9, +0.1 and +2.4, and 9 M(acac)3's entropies of sublimation were 12 to 20% too high, which r²SCAN+rVV10's high enthalpies offset. Hypothetical packings were off by 24% in 25 enthalpies and 15% in 6 temperatures, in rev-vdW-DF2. The worst temperature, ZrBr4's, was off by -44%."], "members": [{"member": "Al2(C7H17N2O)2(Me)4 in P-1, hypothetical, packed as its analogue in COD 4339029", "rev-vdW-DF2": 406.0, "r²SCAN-D4": 353.0, "r²SCAN+rVV10": 424.0, "PBE0-D4": 312.0}, {"member": "Ga2(C7H17N2O)2(Me)4 in P-1, hypothetical, packed as its analogue in COD 4339029", "rev-vdW-DF2": 387.0, "r²SCAN-D4": 386.0, "r²SCAN+rVV10": 428.0, "PBE0-D4": 364.0}, {"member": "In2(C7H17N2O)2(Me)4 in P-1, COD 4339029", "note": "Free In2(C7H17N2O)2(Me)4 has 2 modes under 15 cm⁻¹ in size. Unless it's only a group's turning, such a mode swings too far in the harmonic model, and each may overstate the pressure two to four times.", "rev-vdW-DF2": 478.0, "r²SCAN-D4": 438.0, "r²SCAN+rVV10": 515.0, "PBE0-D4": 399.0}], "agreement": {"margin": 5.0, "all methods": {"on_each_member's_sign": {"agree": 3, "disagree": 0}, "on_each_pair's_order": {"agree": 2, "disagree": 1}}, "r²SCAN-D4 against rev-vdW-DF2": {"on_each_member's_sign": {"agree": 3, "disagree": 0}, "on_each_pair's_order": {"agree": 2, "disagree": 1}, "mean_difference": -31.3, "mean_absolute_difference_as_percent_of_the_mean_size": 7.4, "mean_absolute_difference_in_changes_between_members_as_percent_of_their_mean_size": 57.1}, "r²SCAN+rVV10 against rev-vdW-DF2": {"on_each_member's_sign": {"agree": 3, "disagree": 0}, "on_each_pair's_order": {"agree": 2, "disagree": 0, "too_close_to_tell": 1}, "mean_difference": 32.0, "mean_absolute_difference_as_percent_of_the_mean_size": 7.6, "mean_absolute_difference_in_changes_between_members_as_percent_of_their_mean_size": 25.3}, "PBE0-D4 against rev-vdW-DF2": {"on_each_member's_sign": {"agree": 3, "disagree": 0}, "on_each_pair's_order": {"agree": 2, "disagree": 1}, "mean_difference": -65.3, "mean_absolute_difference_as_percent_of_the_mean_size": 15.4, "mean_absolute_difference_in_changes_between_members_as_percent_of_their_mean_size": 78.0}}}]}